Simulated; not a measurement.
{"formula": "LaFeO3", "space_group": "Pnma", "property": "relaxed structure and ground state", "method": {"name": "RPBE", "program": "dft", "in_general": "The crystal is relaxed with density functional theory in a plane-wave PAW code, using RPBE, a GGA functional, with spin. DFT starts from a learned potential's guess (PET-MAD or PET-OMat) where that lies near the starting structure, and from the starting structure too where the guess goes far. A few collinear magnetic orders are tried wherever a moment survives, and the relaxation keeps the starting symmetry unless such an order lowers it. All this is at 0 K, for perfectly ordered crystals, without zero-point energy, spin–orbit coupling, a Hubbard U or long-range dispersion forces."}, "structure": {"cell": {"a": 5.726, "b": 7.964, "c": 5.601}, "sites": [["La", "4c", 0.0458, 0.25, 0.4902], ["Fe", "4a", 0, 0, 0], ["O", "4c", 0.4772, 0.25, 0.5832], ["O", "8d", 0.2075, 0.5443, 0.71]], "relaxed_in": "RPBE", "starting_structure": "a measured one from the Crystallography Open Database", "before_relaxation": {"space_group": "Pnma", "cell": {"a": 5.565, "b": 7.852, "c": 5.555}, "sites": [["La", "4c", 0.0289, 0.25, 0.4933], ["Fe", "4a", 0, 0, 0], ["O", "4c", 0.486, 0.25, 0.5741], ["O", "8d", 0.2173, 0.5394, 0.7182]]}}, "values": {"volume_Å3_per_atom": 12.77, "density_g_per_cm3": 6.31, "formation_energy_eV_per_atom": -2.251, "band_gap_eV": 0.85, "least_direct_gap_eV": 0.85, "magnetic_order": "antiferromagnetic", "net_spin_moment_μB_per_formula_unit": 0.0, "largest_atomic_spin_moment_μB": 3.62}, "measured": ["Measured at 275 K: a = 5.565 Å, b = 7.852 Å and c = 5.555 Å (Dixon et al., Journal of Solid State Chemistry, 2015; COD 1561805). The relaxed volume is 5.2% larger. In the measured cell, the relaxed fractional coordinates put every atom within 0.10 Å of its measured place."], "notes_on_the_results": {"notes": ["Relaxed LaFeO₃: space group Pnma, 20 atoms in the primitive cell, 12.77 Å³ per atom, 6.31 g/cm³", "Neighbours: La has 8 O at 2.42 to 2.80 Å [2 more O at 3.24 to 3.30 Å]. Fe has 6 O (2 at 2.04, 2 at 2.05 and 2 at 2.08 Å) [FeO₆ octahedron]. O1 has 2 Fe at 2.05 Å (153° apart) and 2 La at 2.42 and 2.52 Å. O2 has 2 Fe at 2.04 and 2.08 Å (153° apart) and 3 La (1 at 2.46, 1 at 2.67 and 1 at 2.80 Å). The shortest La–Fe distance is 3.28 Å, La–La 3.93 Å and Fe–Fe 3.98 Å.", "Formation energy: −2.251 eV per atom, from double hcp La (space group P6_3/mmc), ferromagnetic bcc Fe (space group Im-3m) and O₂ molecules.", "Magnetism: antiferromagnetic, with no net moment. Spins are opposed in all of the Fe–Fe pairs at 3.98 Å and in all at 4.00 Å. The spins form alternating (110) layers, 2.3 Å apart. The pairs that O bridges at over 140° are Fe–O–Fe at 3.98 Å (153°) and 4.00 Å (153°), all opposed. The moments within atomic spheres, whose radii are about 0.4 of each atom's shortest bond and so grow with it, are Fe ±3.62 μB.", "This is the lowest state found from 25 collinear starts. On one structure close to the final one, rougher runs with fewer k-points give the states these energies in meV per Fe, by the share of Fe–Fe pairs that are opposed: this order (all at 3.98 Å and all at 4.00 Å), −252; none at 3.98 Å and all at 4.00 Å, −155; half at 3.98 Å and half at 4.00 Å, −106; none at 3.98 Å and half at 4.00 Å, −73; parallel, 0. With each relaxed and with the full k-points, this state lies 227 meV per Fe below parallel spins. The list leaves out further states, from −72 up. In the list, the state at 0 is a metal.", "Band gap (RPBE): 0.85 eV, direct, at the zone-boundary point k = (0, 0.5, 0.5). Here k is in the reciprocal axes of the conventional cell."]}, "run_times": {"this_calculation": ["RPBE single point, 18 runs (20 atoms): from 7 s (72 k-points, light settings) to 31 s (36 k-points, spin-polarised) on 4 vCPUs, summing to 5.5 min.", "RPBE single point, 18 runs (spin-polarised): from 7 s (40 atoms, 36 k-points, light settings) to 62 s (40 atoms, 45 k-points, light settings) on 16 vCPUs, summing to 5.3 min.", "RPBE relaxation, 4 runs (spin-polarised): from 17 s (20 atoms, 150 k-points, 8 steps) to 48 s (20 atoms, 150 k-points, 9 steps) on 16 vCPUs, summing to 2.1 min.", "RPBE single point with band energies, 2 runs (20 atoms, 150 k-points, spin-polarised): 14 s (bands at 39 k-points) and 20 s (bands at 165 k-points) on 16 vCPUs (AMD EPYC).", "Together these used 2.5 vCPU-hours."]}}